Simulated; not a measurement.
{"formula": "CaPd2Si", "space_group": "Pnma", "property": "optical response and colour of a metal", "method": {"name": "r²SCAN", "program": "dft", "known_error": "In our tests on 21 metals, its reflectance near 633 nm missed the measured one by 4 percentage points in the median, but by 19 to 28 in copper, TiN and AuAl₂, and in an earlier test by 38 in VN."}, "notes": ["The spectrum is that of independent particles, without local fields or spin–orbit coupling. The free electrons' damping isn't calculated, but taken as 0.1 eV. The transitions between bands are smeared by 0.1 eV, and their lifetimes, which would smooth peaks and dips, are left out.", "A reflectance is a flat surface's at normal incidence, and the colour is that of its mirror reflection in daylight. They and ε are means over polarisations. The film is free-standing and has that mean ε, and the sunlight is AM1.5G. The sphere is far smaller than the wavelength, and a value for a range is a mean over photon energy.", "The lowest plasmon is taken as the first energy at which ε₁ rises through zero with an ε₂ under 2, or under 5 if that zero is sharp. The strongest peak of energy loss can lie far higher. Over 8 eV ε₁ often grazes zero, so the plasmon can be many eV wide, and another zero could have counted. Its energy hasn't been tested against measurement."], "values": {"unscreened_plasma_energy_of_free_electrons_eV": 3.68, "least_unscreened_plasma_energy_over_polarisations_eV": 3.33, "polarisation_of_plasmon_and_onset": "along b", "lowest_plasmon_eV": 13.02, "interband_onset_eV": null, "reflectance_percent": {"450 nm": 45, "550 nm": 52, "633 nm": 49, "650 nm": 49}, "permittivity_at_633_nm": {"ε1": 1.7, "ε2": 16}, "interband_ε2": {"0.5 eV": 47, "0.75 eV": 34, "1 eV": 25, "1.25 eV": 18, "1.5 eV": 16, "2 eV": 16, "3 eV": 9.6, "5 eV": 4.9}, "colour_CIELAB": {"L*": 77, "a*": -5, "b*": 5, "C*": 7}, "sunlight_absorbed_by_an_opaque_piece_percent": 46, "daylight_through_a_10_nm_film_percent": 28, "width_of_hyperbolic_range_eV": 0.0, "absorption_of_a_small_sphere_in_water_um2_per_um3": {"400 to 700 nm": 20, "700 to 1350 nm": 7.2}, "mean_interband_ε2_from_800_to_2500_nm": 27}, "structure": {"cell": {"a": 7.424, "b": 6.87, "c": 5.538}, "sites": [["Ca", "4c", 0.0241, 0.25, 0.1302], ["Pd", "8d", 0.1678, 0.0532, 0.6047], ["Si", "4c", 0.3745, 0.25, 0.869]], "relaxed_in": "r²SCAN", "starting_structure": "a calculated one from the Open Quantum Materials Database"}, "ground_state": {"method": "r²SCAN", "program": "dft", "energy_above_hull_meV_per_atom": 0, "magnetic_order": "none"}, "notes_on_the_results": {"notes": ["The free electrons' plasma energy is 3.68 eV (3.3 along a, 4.3 along b and 3.4 along c). The plasmon is given for light polarised along b, where the crystal conducts best. That polarisation's ε₁ first rises through zero at 5.93 eV, but with an ε₂ of 3.3 that is too damped to count as a plasmon. With such a loss a zero counts only if its width is under a fifth of its energy, and this one's width is 2.12 eV. The lowest zero that is sharp, or has little loss, is the plasmon at 13.02 eV.", "For light polarised along b, the ε₂ of the transitions between bands is already over 1 at 0.3 eV, the lowest energy that is looked at, so no onset is given. A clear window, in which it stays under 1 just above the plasmon, is looked for only where the plasmon lies under 5 eV.", "At 633 nm, by axis, ε is 6.5 + 18i along a, −4.1 + 16i along b and 2.6 + 14i along c. Depending on the polarisation, it reflects 47% along a, 56% along b and 45% along c, a contrast of 11 points.", "The absorption of a small sphere of it in water has no strong, clear peak between 0.5 and 5 eV, but rises to 77 μm² per μm³ by 5 eV. The sphere's plasmon needs ε₁ near −3.5 and a small ε₂.", "From 4.19 eV to 7.47 eV, ε₁ is negative for one polarisation and positive for another, and that is the widest of several such stretches. But to count as hyperbolic it has to be larger in size than ε₂ in both, and no such range is 0.05 eV wide. Within that stretch it comes nearest at 6.28 eV, where ε is −0.88 + 4.5i along a, 0.98 + 3.4i along b and 0.29 + 4.9i along c."]}, "run_times": {"this_property": ["r²SCAN single point with independent-particle optics (16 atoms, 240 k-points, 120-point k-mesh for the optics, 245 bands, k·p interpolation between the k-points): 64 s on 16 vCPUs (AMD EPYC)."]}}